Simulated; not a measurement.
{"formula": "CaGa3Al", "space_group": "I4mm", "property": "core-level binding energy in X-ray photoemission", "of": {"line": "Ca 2p3/2"}, "method": {"name": "HSE06 without the valence electrons' spin–orbit coupling, with a core electron lifted to the Fermi level on one atom in a supercell of 40 atoms, and the valence electrons relaxed (ΔSCF)", "program": "dft", "known_error": "In our tests without moments, this calculation in HSE06 missed 25 measured lines of B to Ti by 0.45 eV on average, mostly on the low side."}, "notes": ["The energies are the calculation's own, with no measured line to set their scale. In the supercell, the DFT code's search for a lower state of the electrons was off. Satellites, vibrations and surfaces are left out."], "values": {"binding_energy_from_the_fermi_level_eV": 345.59, "counted_from": "the Fermi level"}, "structure": {"cell": {"a": 4.35, "c": 10.681}, "sites": [["Ca", "2a", 0, 0, 0], ["Ga", "2a", 0, 0, 0.3924], ["Ga", "4b", 0, 0.5, 0.2572], ["Al", "2a", 0, 0, 0.6245]], "relaxed_in": "r²SCAN", "starting_structure": "a calculated one from the Alexandria database"}, "ground_state": {"method": "r²SCAN", "program": "dft", "energy_above_hull_meV_per_atom": 41, "magnetic_order": "none"}, "notes_on_the_results": {"notes": ["The same calculation in plain r²SCAN gives 348.12 eV. Part of that difference is the core's own, and alike in all of the element's crystals.", "The energies include −0.11 eV, by which a finer search of the k-points moves their zero in the ground state's own functional."]}, "run_times": {"this_property": ["HSE06 single point (5 atoms, 256 k-points): 37 s on 16 vCPUs (Intel Xeon).", "HSE06 ΔSCF core-level binding energy from a ground state and a spin-polarised core-hole run (40 atoms, 32 k-points): 61 min on 32 vCPUs (Intel Xeon).", "r²SCAN single point (5 atoms, 256 k-points): 8 s on 4 vCPUs (Intel Xeon).", "r²SCAN ΔSCF core-level binding energy from a ground state and a spin-polarised core-hole run (40 atoms, 32 k-points): 4.2 min on 16 vCPUs (Intel Xeon).", "Together these used 34 vCPU-hours."]}}